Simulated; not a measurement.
{"formula": "Ca5Mg4Ga", "space_group": "P4/mmm", "property": "optical response and colour of a metal", "method": {"name": "r²SCAN", "program": "dft", "known_error": "In our tests on 21 metals, its reflectance near 633 nm missed the measured one by 4 percentage points in the median, but by 19 to 28 in copper, TiN and AuAl₂, and in an earlier test by 38 in VN."}, "notes": ["The spectrum is that of independent particles, without local fields or spin–orbit coupling. The free electrons' damping isn't calculated, but taken as 0.1 eV. The transitions between bands are smeared by 0.1 eV, and their lifetimes, which would smooth peaks and dips, are left out.", "A reflectance is a flat surface's at normal incidence, and the colour is that of its mirror reflection in daylight. They and ε are means over polarisations. The film is free-standing and has that mean ε, and the sunlight is AM1.5G. The sphere is far smaller than the wavelength, and a value for a range is a mean over photon energy.", "The lowest plasmon is taken as the first energy at which ε₁ rises through zero with an ε₂ under 2, or under 5 if that zero is sharp. The strongest peak of energy loss can lie far higher. Over 8 eV ε₁ often grazes zero, so the plasmon can be many eV wide, and another zero could have counted. Its energy hasn't been tested against measurement."], "values": {"unscreened_plasma_energy_of_free_electrons_eV": 4.95, "least_unscreened_plasma_energy_over_polarisations_eV": 4.55, "polarisation_of_plasmon_and_onset": "across c", "lowest_plasmon_eV": 10.12, "interband_onset_eV": null, "reflectance_percent": {"450 nm": 56, "550 nm": 59, "633 nm": 64, "650 nm": 64}, "permittivity_at_633_nm": {"ε1": -8.0, "ε2": 9.6}, "interband_ε2": {"0.5 eV": 46, "0.75 eV": 14, "1 eV": 7.9, "1.25 eV": 9.7, "1.5 eV": 13, "2 eV": 9.0, "3 eV": 5.8, "5 eV": 2.2}, "plasmonic_quality_−ε1/ε2_at_633_nm": 0.83, "colour_CIELAB": {"L*": 82, "a*": 2, "b*": 3, "C*": 4}, "sunlight_absorbed_by_an_opaque_piece_percent": 31, "daylight_through_a_10_nm_film_percent": 42, "width_of_hyperbolic_range_eV": 0.0, "absorption_of_a_small_sphere_in_water_um2_per_um3": {"400 to 700 nm": 33, "700 to 1350 nm": 6.9}, "mean_interband_ε2_from_800_to_2500_nm": 14}, "structure": {"cell": {"a": 3.86, "c": 19.939}, "sites": [["Ca", "1a", 0, 0, 0], ["Ca", "2g", 0, 0, 0.207], ["Ca", "2g", 0, 0, 0.4142], ["Mg", "2h", 0.5, 0.5, 0.1036], ["Mg", "2h", 0.5, 0.5, 0.3098], ["Ga", "1d", 0.5, 0.5, 0.5]], "relaxed_in": "r²SCAN", "starting_structure": "a calculated one from the Alexandria database"}, "ground_state": {"method": "r²SCAN", "program": "dft", "energy_above_hull_meV_per_atom": 48, "magnetic_order": "none"}, "notes_on_the_results": {"notes": ["The free electrons' plasma energy is 4.95 eV (5.1 across c and 4.5 along c). The plasmon is given for light polarised across c, where the crystal conducts best. With the transitions between bands, the lowest plasmon lies at 10.12 eV, where that polarisation's ε₁ rises through zero and ε₂, with the free electrons' part, is 0.15.", "Up to 8 eV, the mean ε₂ of the transitions between bands has local peaks of 13 at 1.5 eV and 3.0 at 5.6 eV. For light polarised across c, the ε₂ of the transitions between bands is already over 1 at 0.3 eV, the lowest energy that is looked at, so no onset is given. A clear window, in which it stays under 1 just above the plasmon, is looked for only where the plasmon lies under 5 eV.", "At 633 nm, depending on the polarisation, it reflects 65% across c and 61% along c, a contrast of 4 points.", "Between 0.5 and 5 eV, a small sphere of it in water absorbs with its most prominent peak at 4.28 eV, where its cross-section for each volume is 166 μm² per μm³ and ε is −3.0 + 2.6i for the polarisation that absorbs most. The sphere's plasmon needs ε₁ near −3.5 and a small ε₂."]}, "run_times": {"this_property": ["r²SCAN single point with independent-particle optics (10 atoms, 256 k-points, 128-point k-mesh for the optics, 162 bands, k·p interpolation between the k-points): 98 s on 4 vCPUs (AMD EPYC)."]}}